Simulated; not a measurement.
{"formula": "Ba2AgSi3", "space_group": "Fddd", "property": "Seebeck coefficient against doping and temperature", "of": {"carriers": "holes"}, "method": {"name": "Boltzmann equation at a constant relaxation time, on r²SCAN's bands with spin–orbit coupling", "program": "The DFT code and BoltzTraP2 26.3.1", "known_error": "In our tests on six undoped semimetals at 300 K, it had the wrong sign in four, and missed the measured coefficients by 9 to 177 μV/K. In later tests with the DFT code on ScAs and WSi₂, whose bands overlap by over 1 eV, it had the right signs, and missed their small coefficients by up to 7 μV/K. In our tests on 18 doped crystals with gaps under 1 eV in r²SCAN, it missed 76 measured coefficients by 24 μV/K in the median, and nine in ten by under 100. Our checks add no k-points between the lines that a note describes, so a value can occasionally be off by several times what they show, above all where many bands cross near an edge, as in a supercell."}, "notes": ["The undoped values hang on the gap, and the coefficient above all on the assumption that electrons and holes have the same relaxation time.", "Each mass is that of one parabolic band with as many holes and the same conductivity or Seebeck coefficient. Those are of the holes alone, and count the undoped crystal's own among them.", "The values without an axis are for grains of all orientations side by side.", "While one sign of carrier conducts, the coefficient depends on how the relaxation time changes with energy, and not on its length. The second set of values has scattering in proportion to the density of states, which in doped crystals missed measurements by more, nearly always falling short, and sometimes had the wrong sign.", "Doping only moves the Fermi level in the static crystal's bands, which is crude at 10²¹ per cm³. Phonon drag and polarons are left out, and whether the crystal can be so doped or so heated isn't calculated.", "The remaining notes are on the crystal's structure and ground state.", "In an intermetallic compound, boride, carbide or silicide of a transition metal, the gap in r²SCAN can be too wide as well as too narrow."], "caution": "Some of these results are doubtful; see the notes after them.", "structure": {"origin_choice": 2, "cell": {"a": 8.615, "b": 14.934, "c": 19.893}, "sites": [["Ba", "16g", 0.125, 0.125, 0.0006], ["Ba", "16g", 0.125, 0.125, 0.5004], ["Ag", "16f", 0.125, 0.292, 0.125], ["Si", "16f", 0.125, 0.4653, 0.125], ["Si", "32h", 0.114, 0.2953, 0.878]], "relaxed_in": "r²SCAN", "starting_structure": "a measured one from the Crystallography Open Database"}, "values": {"net_doping_per_cm3": [1e+18, 1e+19, 1e+20, 1e+21], "seebeck_coefficient_microvolt_per_K": {"300 K": [13, 136, 221, 61], "600 K": [-53, -41, 73, 93], "900 K": [-71, -67, -29, 97]}, "seebeck_coefficient_with_scattering_by_density_of_states_microvolt_per_K": {"300 K": [-144, -90, 149, 70], "600 K": [-95, -90, -26, 85], "900 K": [-70, -69, -50, 65]}, "seebeck_coefficient_by_axis_microvolt_per_K": {"a": {"300 K": [-5, 122, 210, 55], "600 K": [-106, -94, 26, 95], "900 K": [-118, -114, -79, 100]}, "b": {"300 K": [-77, 57, 257, 85], "600 K": [-76, -64, 62, 113], "900 K": [-76, -72, -33, 108]}, "c": {"300 K": [136, 220, 203, 33], "600 K": [63, 73, 138, 58], "900 K": [26, 29, 56, 74]}}, "conductivity_over_relaxation_time_1e18_per_ohm_m_s": {"300 K": [0.53, 0.57, 2.3, 17], "600 K": [3.5, 3.5, 3.7, 15], "900 K": [8.0, 7.9, 7.7, 14]}, "conductivity_over_relaxation_time_by_axis_1e18_per_ohm_m_s": {"a": {"300 K": [0.46, 0.5, 2.0, 13], "600 K": [3.4, 3.3, 3.2, 11], "900 K": [8.2, 8.1, 7.5, 11]}, "b": {"300 K": [0.62, 0.59, 2.1, 23], "600 K": [4.7, 4.6, 4.6, 21], "900 K": [11, 11, 11, 20]}, "c": {"300 K": [0.52, 0.63, 3.0, 16], "600 K": [2.4, 2.5, 3.2, 12], "900 K": [4.6, 4.6, 4.9, 10]}}, "undoped_seebeck_coefficient_microvolt_per_K": {"300 K": -2, "600 K": -55, "900 K": -71}, "undoped_seebeck_coefficient_with_scattering_by_density_of_states_microvolt_per_K": {"300 K": -148, "600 K": -95, "900 K": -70}, "undoped_seebeck_coefficient_by_axis_microvolt_per_K": {"a": {"300 K": -20, "600 K": -107, "900 K": -118}, "b": {"300 K": -91, "600 K": -77, "900 K": -76}, "c": {"300 K": 124, "600 K": 62, "900 K": 25}}, "undoped_conductivity_over_relaxation_time_1e18_per_ohm_m_s": {"300 K": 0.53, "600 K": 3.5, "900 K": 8.0}, "undoped_conductivity_over_relaxation_time_by_axis_1e18_per_ohm_m_s": {"a": {"300 K": 0.47, "600 K": 3.4, "900 K": 8.2}, "b": {"300 K": 0.63, "600 K": 4.7, "900 K": 11}, "c": {"300 K": 0.51, "600 K": 2.4, "900 K": 4.6}}, "undoped_carriers_of_each_sign_per_cm3": {"300 K": 9.6e+18, "600 K": 7.3e+19, "900 K": 1.9e+20}, "fermi_level_below_the_valence_band_top_eV": {"300 K": [-0.06, -0.05, 0.0, 0.11], "600 K": [-0.08, -0.08, -0.05, 0.1], "900 K": [-0.09, -0.09, -0.07, 0.08]}, "conductivity_mass_in_electron_masses": {"300 K": [1.2, 1.2, 1.2, 1.6], "600 K": [1.5, 1.5, 1.6, 1.9], "900 K": [1.9, 1.9, 1.9, 2.2]}, "seebeck_mass_in_electron_masses": {"300 K": [2.7, 2.7, 2.7, 2.1], "600 K": [2.2, 2.2, 2.2, 1.7], "900 K": [1.9, 1.9, 1.9, 1.6]}, "highest_power_factor_over_relaxation_time_1e10_W_per_m_K2_s": {"300 K": 13, "600 K": 16, "900 K": 13}, "doping_at_that_power_factor_per_cm3": {"300 K": 2e+20, "600 K": 6e+20, "900 K": 1e+21}, "seebeck_coefficient_at_that_power_factor_microvolt_per_K": {"300 K": 161, "600 K": 129, "900 K": 97}, "gap_of_these_bands_eV": 0.09}, "ground_state": {"method": "r²SCAN", "program": "dft", "energy_above_hull_meV_per_atom": 0, "magnetic_order": "none"}, "notes_on_the_results": {"notes": ["The undoped crystal's own electrons and holes change the coefficient by 10 μV/K or more up to 10¹⁹ per cm³ at 300 K, up to 10²⁰ at 600 K and up to 10²¹ at 900 K, and the second set's often at heavier doping and lower temperature too. Those values, of which some even have their sign reversed, hang on the gap, and on giving electrons and holes the same relaxation time. r²SCAN usually makes a gap too narrow.", "The bands have a gap of 0.09 eV, against a gap of 0.09 eV without spin–orbit coupling. A narrow gap or an overlap can change much with the method, and these results with it.", "Within 0.3 eV of their top, the valence bands have maxima at a point near k = (0.27, 0, 0.4) (4 valleys), at Γ (one valley, 0.11 eV lower), at Γ (one valley, 0.17 eV lower) and at a point near k = (0, 0.63, 1) (2 valleys, 0.25 eV lower). Here k is in the reciprocal axes of the conventional cell. Valleys with a barrier of under 15 meV between them count as one. Where two bands cross, the interpolation can make the crossing look like a valley.", "The sums count the calculated bands' states within 1.2 eV of the band edges, with BoltzTraP2's limit on the Fermi function's argument (fd._FD_XMAX) set to 60. For the second set, our script finds the mean squared velocity at each energy in bins of 0.005 meV, on up to eight randomly shifted k-meshes.", "BoltzTraP2 interpolated the bands from 326 k-points that symmetry leaves distinct, and misses further points near the edges by about 2 meV. The crystal's lattice planes lie up to 9.9 Å apart, so each k-point near a band edge was put on a line of 12 across the zone, at right angles to those planes. As a check, the sums were repeated with lines of half as many, and with a Fourier series that is smoother from one line to the next, and on a coarser mesh of the interpolated bands, each time with other random shifts. That changes the given tables of Seebeck coefficients and conductivities by 4% or less, with a coefficient's size taken as at least 86 μV/K and at most 500.", "The highest power factor is sought among the dopings of 10¹⁷ to 10²¹ per cm³ that give the coefficient the carriers' own sign, and leave the Fermi level within 0.5 eV of the gap. At 900 K it is still rising at one of those limits. At 900 K its coefficient is under 100 μV/K in size, so the carriers' own conduction of heat would leave a poor thermoelectric.", "The remaining notes are on the crystal's structure and ground state.", "Learned potentials relaxed some other structures of this formula and put them higher, and DFT didn't calculate them, so one may still be lower."]}, "run_times": {"this_property": ["r²SCAN+SOC single point with band energies, 3 runs (24 atoms, 32 k-points): from 41 s (bands at 18 k-points) to 83 s (bands at 85 k-points) on 16 vCPUs (AMD EPYC), summing to 3.4 min.", "r²SCAN+SOC single point with band energies, 2 runs (24 atoms, 32 k-points): 96 s (bands at 98 k-points) and 2.0 min (bands at 97 k-points) on 16 vCPUs (Intel Xeon).", "BoltzTraP2, band interpolation and Boltzmann transport, 4 runs (24 atoms, 18 bands): from 7 s to 27 s (both of those: 326 irreducible k-points) on 4 vCPUs (AMD EPYC), summing to 51 s.", "BoltzTraP2, band interpolation and search for valleys (24 atoms, 18 bands, 137 irreducible k-points): 2 s on 4 vCPUs (Intel Xeon).", "Together these used 1.9 vCPU-hours."]}}